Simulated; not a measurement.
{"formula": "ScWN3", "space_group": "R3c", "property": "surface energy and band edges", "of": {"face": "(1 0 -1 1)", "terminations": ["N, with W at 0.49 Å beneath it as cut", "N, with Sc at 0.27 Å, N at 0.55 Å and W at 1.24 Å beneath it as cut"]}, "method": {"name": "r²SCAN on a slab", "program": "dft"}, "notes": ["The cut breaks 11.4 Sc–N (2.19 to 2.27 Å) and 11.4 W–N (1.87 to 2.24 Å) bonds per nm², for the two new faces together.", "The slab's two sides differ, so its energy and stress are their means, and any pair of numbers is in the order of the terminations.", "The slab is bare and stoichiometric. A learned potential (PET-OMat) chose its cut.", "The values leave out spin–orbit coupling.", "The remaining notes are on the crystal's structure and ground state.", "The gap in r²SCAN is typically 20 to 30% too narrow, by our tests.", "With spin–orbit coupling a gap in r²SCAN is usually too narrow, so it needn't be nearer the real one than the gap without."], "caution": "Some of these results are doubtful; see the notes after them.", "values": {"mean_surface_energy_J_per_m2": null, "ionisation_energy_eV": null, "electron_affinity_eV": null}, "structure": {"cell": {"a": 5.318, "c": 14.16}, "sites": [["Sc", "6a", 0, 0, 0], ["W", "6a", 0, 0, 0.2207], ["N", "18b", 0.0545, 0.3402, 0.2782]], "relaxed_in": "r²SCAN", "starting_structure": "a calculated one from the Alexandria database", "slab": {"atoms": 50, "thickness_A": 21.9, "surface_cell": {"a": 5.32, "b": 5.63, "gamma": 118.2}}}, "ground_state": {"method": "r²SCAN", "program": "dft", "energy_above_hull_meV_per_atom": 49, "magnetic_order": "none"}, "notes_on_the_results": {"notes": ["As cut, the slab has an electric field inside, from a polar cut or from charge that passes between its sides, and it wasn't relaxed. Another termination of this face needn't have one. Such a field tilts a slab's levels, and makes its energy depend on its thickness. So its figures are unreliable, and none is given as a value."], "on_the_method": {"known_error": "None applies, since it gives no value."}}, "run_times": {"this_property": ["The learned potential PET-OMat, first guess at the structure, which DFT may not use (10 atoms): 11 s on 4 vCPUs (Intel Xeon).", "The learned potential PET-OMat, screening and relaxations of candidate slabs, 5 runs (at most 128 atoms): from 1.8 min (1 face) to 7.1 min (13 faces) on 16 vCPUs, summing to 16 min.", "r²SCAN relaxation in a fixed cell (40 atoms, 9 k-points, cell with vacuum, 8 steps): 58 s on 4 vCPUs (Intel Xeon 6975P-C).", "r²SCAN relaxation in a fixed cell (60 atoms, 9 k-points, cell with vacuum, 9 steps): 38 s on 16 vCPUs (AMD EPYC).", "r²SCAN single point, 8 runs: from 10 s (10 atoms, 96 k-points) to 41 s (40 atoms, 12 k-points, cell with vacuum) on 4 vCPUs, summing to 2.5 min.", "r²SCAN single point, 16 runs: from 11 s (50 atoms, 16 k-points, cell with vacuum) to 6.0 min (100 atoms, 49 k-points, cell with vacuum) on 16 vCPUs (AMD EPYC), summing to 23 min.", "r²SCAN single point with band energies (60 atoms, 12 k-points, bands at 29 k-points, cell with vacuum): 55 s on 16 vCPUs (AMD EPYC).", "r²SCAN single point with band energies, 2 runs (10 atoms, bands at 1 k-point): 6 s (108 k-points) and 6 s (4×4×4 k-mesh) on 4 vCPUs (AMD EPYC).", "HSE06 single point with band energies (10 atoms, 108 k-points, bands at 4 k-points): 30 s on 16 vCPUs (AMD EPYC).", "HSE06 single point (40 atoms, 6 k-points, cell with vacuum): 63 s on 16 vCPUs (AMD EPYC).", "Together these used 12 vCPU-hours.", "These runs were for 6 cuts of its faces together."]}}